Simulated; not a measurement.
{"formula": "LiPdPaS3", "space_group": "Cmcm", "property": "spin–orbit splittings at the band edges", "method": {"name": "r²SCAN with spin–orbit coupling", "program": "dft", "known_error": "In our tests on 11 semiconductors with no atom heavier than tellurium, r²SCAN's split-off energies were typically 5% under the measured ones (in Carrier and Wei, arXiv:cond-mat/0403409), while its gaps are usually too narrow, and its spin splittings have had only one test against measurement (Sakano et al., arXiv:1205.3005)."}, "notes": ["The bands, and so the gap, were made self-consistent with spin–orbit coupling, with no atom moved.", "The crystal has an inversion, which with time reversal keeps every level twofold, so no band's spins are split.", "Coordinates of k are in the reciprocal axes of the conventional cell.", "The remaining notes are on the crystal's structure and ground state.", "Few compounds of Pa have been made, so a missing competing phase is likelier than usual.", "With spin–orbit coupling a gap in r²SCAN+rVV10 is usually too narrow, so it needn't be nearer the real one than the gap without."], "caution": "The crystal's structure or ground state is in some doubt; see the notes after the results.", "structure": {"cell": {"a": 3.919, "b": 12.175, "c": 10.129}, "sites": [["Li", "4c", 0, 0.2599, 0.25], ["Pd", "4c", 0, 0.5308, 0.25], ["Pa", "4a", 0, 0, 0], ["S", "4c", 0, 0.9082, 0.25], ["S", "8f", 0, 0.3581, 0.5568]], "relaxed_in": "r²SCAN+rVV10", "starting_structure": "a calculated one from the Alexandria database"}, "values": {"r²SCAN_gap_without_the_coupling_eV": 0.83, "r²SCAN_gap_with_the_coupling_eV": 0.65, "valence_top_at": "Γ", "conduction_bottom_at": "near k = (0.5, 0.5, 0.17)", "valence_spin_splitting_meV": 0, "valence_spin_splitting_coefficient_α_eV_Å": 0, "conduction_spin_splitting_meV": 0, "conduction_spin_splitting_coefficient_α_eV_Å": 0}, "ground_state": {"method": "r²SCAN+rVV10", "program": "dft", "energy_above_hull_meV_per_atom": 50, "magnetic_order": "none"}, "notes_on_the_results": {"notes": ["Without the coupling, neither edge is a threefold level that lies clear of the other bands, so no split-off energy is given.", "The remaining notes are on the crystal's structure and ground state.", "At its size, the gap in r²SCAN+rVV10 is typically 20 to 40% too narrow, by our tests, and can be under half the real one."]}, "run_times": {"this_property": ["r²SCAN single point, 2 runs (12 atoms): 5 s (48 k-points) and 11 s (180 k-points) on 4 vCPUs (AMD EPYC).", "r²SCAN single point with band energies (12 atoms, 96 k-points, bands at 119 k-points): 9 s on 16 vCPUs (Intel Xeon).", "r²SCAN single point with band energies (12 atoms, 96 k-points, bands at 53 k-points): 26 s on 4 vCPUs (Intel Xeon).", "r²SCAN+SOC single point with band energies (12 atoms, 80 k-points, with a search for the band edges over many further k-points): 9 s on 16 vCPUs (AMD EPYC).", "Together these used 7.6 vCPU-minutes."]}}